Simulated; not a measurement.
{"formula": "Ca2NbVO6", "space_group": "P-1", "property": "band gap", "method": {"name": "HSE06, without phonons or spin–orbit coupling", "program": "dft", "known_error": "In our tests on seven magnetic oxides of Ti or V, HSE06's gap was 0.9 to 2.2 eV wider than the measured one."}, "notes": ["Whether the gap is direct is judged in the zone of the magnetic cell, which is twice as large as the crystal's primitive cell and folds its bands.", "HSE06 can hold up moments and open a false gap in a compound that is really a metal, as many with one d electron or a mixed valence are.", "The remaining notes are on the crystal's structure and ground state.", "r²SCAN+U can choose the wrong magnetic order, or give one to a crystal that really has none.", "With a U, an order of the d orbitals can distort a crystal far more than it really does."], "values": {"band_gap_eV": 2.02, "gap_type": "indirect", "least_direct_gap_eV": 2.16, "sizes_of_the_largest_moments_within_atomic_spheres_μB": {"V": 1.48}}, "structure": {"cell": {"a": 5.442, "b": 5.448, "c": 5.505, "alpha": 119.5, "beta": 119.34, "gamma": 90.31}, "sites": [["Ca", "2i", 0.2529, 0.733, 0.4871], ["Nb", "1a", 0, 0, 0], ["V", "1e", 0.5, 0.5, 0], ["O", "2i", 0.1954, 0.6938, 0.0004], ["O", "2i", 0.2606, 0.1562, 0.9167], ["O", "2i", 0.2939, 0.2917, 0.4913]], "relaxed_in": "r²SCAN+U (U = 1 eV on V)", "starting_structure": "a calculated one from the Alexandria database"}, "ground_state": {"method": "r²SCAN+U", "program": "dft", "energy_above_hull_meV_per_atom": 17, "band_gap_eV": 0.74, "magnetic_order": "antiferromagnetic"}, "notes_on_the_results": {"notes": ["The remaining notes are on the crystal's structure and ground state.", "The crystal's relaxation began in space group C2/m with 10 atoms in the primitive cell, and didn't keep that symmetry.", "The crystal lies 17 meV per atom above another structure of this formula, one from Alexandria in space group P2_1/c."]}, "run_times": {"this_property": ["HSE06 single point with band energies (20 atoms, 32 k-points, bands at 1 k-point, spin-polarised): 94 s on 16 vCPUs (AMD EPYC)."]}}